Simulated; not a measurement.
{"formula": "Cs2NiSb2", "space_group": "Cmcm", "property": "Mössbauer parameters", "of": {"nucleus": "121Sb"}, "method": {"name": "r²SCAN+rVV10", "program": "dft", "known_error": "In our tests its isomer shifts missed 16 measured ones by 0.5 mm/s on average, and its quadrupole couplings missed 83 measured ones of various elements, three of them Sb's, by 10% in the median."}, "notes": ["The parameters are for atoms at rest. Velocities are for the γ ray of 37.13 keV. The coupling is eQVzz, for the ground level's tabulated quadrupole moment Q of −543 mb (Stone, IAEA, INDC(NDS)-0833, 2021).", "The isomer shift is against InSb, from the density at the nucleus by a straight line that is fitted to the measured shifts of 16 sites. In our tests that line put InSb itself at +0.47 mm/s, and not at zero. How well it ranks similar crystals hasn't been tested.", "Spin–orbit coupling is left out, which can move the gradients at and beside Sb. In our tests it moved some heavy elements' by next to nothing, and Bi's in Bi₂Se₃ by over half.", "The remaining notes are on the crystal's structure and ground state.", "Without spin–orbit coupling, a narrow gap in r²SCAN+rVV10 of a compound of Sb, Te, Hg or Tl can be too wide as well as too narrow."], "structure": {"cell": {"a": 7.643, "b": 14.524, "c": 6.573}, "sites": [["Cs", "4c", 0, 0.1998, 0.25], ["Cs", "4c", 0, 0.613, 0.25], ["Ni", "4a", 0, 0, 0], ["Sb", "8g", 0.1823, 0.9094, 0.25]], "relaxed_in": "r²SCAN+rVV10", "starting_structure": "a calculated one, made by putting other elements into a structure from the Materials Project or the Crystallography Open Database and relaxing it with the learned potential PET-OMat"}, "values": {"sites": {"Sb": {"isomer_shift_mm_per_s": 0.17, "quadrupole_coupling_mm_per_s": -12.04, "Vzz_1e21_V_per_m2": 27.5, "asymmetry": 0.08, "Vzz_axis": "at 71° to its shortest bond (to Ni)"}}}, "ground_state": {"method": "r²SCAN+rVV10", "program": "dft", "energy_above_hull_meV_per_atom": 28, "magnetic_order": "none"}, "notes_on_the_results": {"notes": ["By Löwdin's projections, Sb's valence shell holds 1.64 s and 3.60 p electrons, of which the p orbital along the axis of Vzz holds 0.99 electrons, and the two across it 1.30 each on average. These counts move charge from anions to cations, so they compare only between sites with like neighbours, and to about 0.03 electron. In our tests such counts followed large changes of a gradient, but not always those of about 10%. In a few test crystals an s electron was worth about −19 mm/s of shift, and a p electron +1."]}, "run_times": {"this_property": ["r²SCAN+rVV10 single point with electric field gradients (10 atoms, 120 k-points): 41 s on 4 vCPUs (Intel Xeon).", "r²SCAN+rVV10 single point (10 atoms, 120 k-points): 59 s on 4 vCPUs (Intel Xeon).", "Together these used 6.7 vCPU-minutes."]}}